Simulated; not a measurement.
{"formula": "Ra2ScPuO6", "space_group": "Fm-3m", "property": "magnetic ground state among collinear orders", "method": {"name": "r²SCAN+U (U = 1 eV on Pu)", "program": "dft", "known_error": "Our tests don't give its error for the magnetic order of a compound of Np or Pu, and it can choose the wrong order, or give one to a crystal that really has none."}, "notes": ["The moments are spins alone, and a site's is that within a sphere whose radius is about 0.4 of its atom's shortest bond.", "The values with spin–orbit coupling rest on a further run, with no atom moved and the spins started along c. All the others leave it out. A small change in an actinide's spin doesn't show that the coupling matters little.", "Nearly all the compounds of Ra from which the hull is built are copies of like elements' compounds, so a missing competing phase is likelier than usual.", "The moments on plutonium are the spins alone, without the orbital moment, which opposes the spin and is usually as large or larger. The real moments on plutonium, and their order, may be quite different, or they may vanish."], "caution": "Some of these results are doubtful; see the notes after them.", "values": {"magnetic_order": "antiferromagnetic", "kind_of_order_is_decided_in_this_method": true, "net_moment_μB_per_formula_unit": 0.0, "site_moments_μB": {"Pu": [2.77, -2.77]}, "with_spin_orbit": {"sizes_of_spin_moments_μB": {"Pu": 2.58}}, "without_it_on_the_same_k_points": {"sizes_of_spin_moments_μB": {"Pu": 2.77}}, "list_of_orders": [{"order": "the ground state's order (spins opposed in half of the Pu–Pu pairs at 6.05 Å)", "energy_meV_per_magnetic_atom": -1.9}, {"order": "spins opposed in 2/3 of the Pu–Pu pairs at 6.05 Å", "energy_meV_per_magnetic_atom": -0.2}, {"order": "parallel spins", "energy_meV_per_magnetic_atom": 0}, {"order": "no moments", "energy_meV_per_magnetic_atom": 2355}]}, "structure": {"cell": {"a": 8.561}, "sites": [["Ra", "8c", 0.25, 0.25, 0.25], ["Sc", "4a", 0, 0, 0], ["Pu", "4b", 0.5, 0.5, 0.5], ["O", "24e", 0.2491, 0, 0]], "relaxed_in": "r²SCAN+U (U = 1 eV on Pu)", "starting_structure": "a guess, made by putting other elements into another crystal's structure, with its cell estimated from like compounds, by learned potentials and a fit to DFT's volumes"}, "ground_state": {"method": "r²SCAN+U", "program": "dft", "energy_above_hull_meV_per_atom": 0}, "notes_on_the_results": {"notes": ["By their coarse meshes of k-points, the list's energies can be several meV off.", "Spins are opposed in half of the Pu–Pu pairs at 6.05 Å and in all at 8.56 Å. The spins form alternating (111) layers, 4.9 Å apart. With its spins parallel, the net moment is 3.00 μB per formula unit, which counts the spin outside the spheres too.", "This is the lowest state found from four collinear starts. The list's distances and energies, per Pu, are from rougher runs with fewer k-points, on the structure relaxed from parallel spins. With the full k-points, and relaxed only where that promised a gain, this state lies 1.9 meV per Pu below parallel spins. Relaxing this order promised next to no gain, so its structure is the one to which the parallel start relaxed. In the list, the state at +2355 is a metal.", "The electrons with a U may settle in several states, and this is the lowest that a search found in this cell. A run that starts from free atoms' orbitals, with high parallel spins, ends instead in a metal. Before DFT's relaxation, which may have begun from a structure that a learned potential had relaxed, that lies 61 meV per atom above the lowest state that a search of the orbitals finds."]}}